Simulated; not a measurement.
{"formula": "LiCuPdCl6", "space_group": "P4_2nm", "property": "band gap", "method": {"name": "HSE06, without phonons or spin–orbit coupling", "program": "dft", "known_error": "In our tests on 44 magnetic insulators of 3d metals, HSE06 missed the measured gap, mostly an edge of absorption, by 0.7 eV on average, and was usually too wide."}, "notes": ["Whether the gap is direct is judged in the zone of the magnetic cell, which is twice as large as the crystal's primitive cell and folds its bands.", "The remaining notes are on the crystal's structure and ground state.", "r²SCAN binds monovalent Cu in halides too weakly against divalent Cu and the metal, by 0.3 to 0.5 eV for each Cu atom in our tests against measurement. So it makes the real CuCl, CuBr and CuI unstable, and halides with less Cu too stable.", "r²SCAN can choose the wrong magnetic order, or give one to a crystal that really has none."], "structure": {"cell": {"a": 6.015, "c": 10.486}, "sites": [["Li", "2a", 0, 0, 0], ["Cu", "2a", 0, 0, 0.3268], ["Pd", "2a", 0, 0, 0.6653], ["Cl", "4c", 0.1811, 0.1811, 0.4957], ["Cl", "4c", 0.1869, 0.1869, 0.8265], ["Cl", "4c", 0.1925, 0.1925, 0.1746]], "relaxed_in": "r²SCAN", "starting_structure": "a calculated one from the Alexandria database"}, "values": {"band_gap_eV": 1.51, "gap_type": "indirect", "least_direct_gap_eV": 1.54, "sizes_of_the_largest_moments_within_atomic_spheres_μB": {"Cu": 0.64, "Pd": 0.55}}, "ground_state": {"method": "r²SCAN", "program": "dft", "energy_above_hull_meV_per_atom": 49, "band_gap_eV": 0.45, "magnetic_order": "antiferromagnetic"}, "run_times": {"this_property": ["HSE06 single point with band energies (36 atoms, 9 k-points, bands at 5 k-points, spin-polarised): 1.8 min on 32 vCPUs (Intel Xeon)."]}}